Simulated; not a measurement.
{"series": "Ions by the loss of F from ZrCpFₙ, in the gas", "what_changes": "the number of F ligands, n", "about": "These values are gathered from the members' own records, and the series may have further members that aren't given here. A pair of members is compared in the methods that have both. The methods disagree on it if two put it in opposite orders, each by more than any stated margin, and it's otherwise too close to tell if one is within that margin. Signs are counted likewise. A percentage is null where the mean size is within the margin. Agreement between methods doesn't show that they're right.", "quantities": [{"quantity": "the threshold at 0 K of dissociative attachment, with the electron on what is lost, in eV", "methods_and_checks": ["A threshold is the least energy that an electron has to bring for the parts at rest, with no barrier or resonance calculated, and a negative one means that the step gives out energy. Single points in PySCF, in a triple-zeta basis with diffuse functions (quadruple zeta for CCSD(T)), on ωB97X-D3(BJ) structures, with a shared spin–orbit shift and, unless the value is vertical, zero-point energy. A member may never have been made. Each ion has the lowest form that any start reached. Other isomers weren't searched for, and may lie lower. Thresholds of attachment aren't checked against measurements."], "members": [{"member": "e⁻ + ZrCpF → ZrCp + F⁻", "note": "The doublet of ZrCp lies too close to its quartet to be sure of its spin.", "ωB97M-V": 3.6, "PBE0-D3(BJ)": 3.48, "r²SCAN-D4": 3.58, "B2GP-PLYP-D3(BJ)": 3.69, "CCSD(T)": 3.66}, {"member": "e⁻ + ZrCpF2 → ZrCpF + F⁻", "ωB97M-V": 3.42, "PBE0-D3(BJ)": 3.3, "r²SCAN-D4": 3.37, "B2GP-PLYP-D3(BJ)": 3.33, "CCSD(T)": 3.39}, {"member": "e⁻ + ZrCpF3 → ZrCpF2 + F⁻", "ωB97M-V": 3.1, "PBE0-D3(BJ)": 3.07, "r²SCAN-D4": 3.17, "B2GP-PLYP-D3(BJ)": 3.09}], "agreement": {"margin": 0.05, "all methods": {"on_each_member's_sign": {"agree": 3, "disagree": 0}, "on_each_pair's_order": {"agree": 3, "disagree": 0}}, "PBE0-D3(BJ) against ωB97M-V": {"on_each_member's_sign": {"agree": 3, "disagree": 0}, "on_each_pair's_order": {"agree": 3, "disagree": 0}, "mean_difference": -0.09, "mean_absolute_difference_as_percent_of_the_mean_size": 2.7, "mean_absolute_difference_in_changes_between_members_as_percent_of_their_mean_size": 18.0}, "r²SCAN-D4 against ωB97M-V": {"on_each_member's_sign": {"agree": 3, "disagree": 0}, "on_each_pair's_order": {"agree": 3, "disagree": 0}, "mean_difference": 0.0, "mean_absolute_difference_as_percent_of_the_mean_size": 1.4, "mean_absolute_difference_in_changes_between_members_as_percent_of_their_mean_size": 24.0}, "B2GP-PLYP-D3(BJ) against ωB97M-V": {"on_each_member's_sign": {"agree": 3, "disagree": 0}, "on_each_pair's_order": {"agree": 3, "disagree": 0}, "mean_difference": -0.00333, "mean_absolute_difference_as_percent_of_the_mean_size": 1.9, "mean_absolute_difference_in_changes_between_members_as_percent_of_their_mean_size": 36.0}, "CCSD(T) against ωB97M-V": {"on_each_member's_sign": {"agree": 2, "disagree": 0}, "on_each_pair's_order": {"agree": 1, "disagree": 0}, "mean_difference": 0.015, "mean_absolute_difference_as_percent_of_the_mean_size": 1.3, "mean_absolute_difference_in_changes_between_members_as_percent_of_their_mean_size": 50.0}}}, {"quantity": "the threshold at 0 K of dissociative ionisation, in eV", "methods_and_checks": ["A threshold is the least energy that an electron has to bring for the parts at rest, with no barrier or resonance calculated, and a negative one means that the step gives out energy. Single points in PySCF, in a triple-zeta basis with diffuse functions (quadruple zeta for CCSD(T)), on ωB97X-D3(BJ) structures, with a shared spin–orbit shift and, unless the value is vertical, zero-point energy. A member may never have been made. Each ion has the lowest form that any start reached. Other isomers weren't searched for, and may lie lower. The check that follows covers only the members that are marked as within it. On 16 measured thresholds of dissociative ionisation (of halomethanes, three hydrides and three carbonyls), ωB97M-V is off by a mean of 0.25 eV (2.1%), which passes the limit of 3% that was set beforehand, as do its trends."], "members": [{"member": "e⁻ + ZrCpF → ZrCp⁺ + F + 2 e⁻", "ωB97M-V": 12.28, "PBE0-D3(BJ)": 12.18, "r²SCAN-D4": 12.36, "B2GP-PLYP-D3(BJ)": 12.36, "CCSD(T)": 12.44}, {"member": "e⁻ + ZrCpF2 → ZrCpF⁺ + F + 2 e⁻", "ωB97M-V": 12.69, "PBE0-D3(BJ)": 12.59, "r²SCAN-D4": 12.85, "B2GP-PLYP-D3(BJ)": 12.77, "CCSD(T)": 12.88}, {"member": "e⁻ + ZrCpF3 → ZrCpF2⁺ + F + 2 e⁻", "ωB97M-V": 13.2, "PBE0-D3(BJ)": 13.06, "r²SCAN-D4": 13.24, "B2GP-PLYP-D3(BJ)": 13.22}], "agreement": {"margin": 0.05, "all methods": {"on_each_member's_sign": {"agree": 3, "disagree": 0}, "on_each_pair's_order": {"agree": 3, "disagree": 0}}, "PBE0-D3(BJ) against ωB97M-V": {"on_each_member's_sign": {"agree": 3, "disagree": 0}, "on_each_pair's_order": {"agree": 3, "disagree": 0}, "mean_difference": -0.113, "mean_absolute_difference_as_percent_of_the_mean_size": 0.9, "mean_absolute_difference_in_changes_between_members_as_percent_of_their_mean_size": 4.3}, "r²SCAN-D4 against ωB97M-V": {"on_each_member's_sign": {"agree": 3, "disagree": 0}, "on_each_pair's_order": {"agree": 3, "disagree": 0}, "mean_difference": 0.0933, "mean_absolute_difference_as_percent_of_the_mean_size": 0.7, "mean_absolute_difference_in_changes_between_members_as_percent_of_their_mean_size": 13.0}, "B2GP-PLYP-D3(BJ) against ωB97M-V": {"on_each_member's_sign": {"agree": 3, "disagree": 0}, "on_each_pair's_order": {"agree": 3, "disagree": 0}, "mean_difference": 0.06, "mean_absolute_difference_as_percent_of_the_mean_size": 0.5, "mean_absolute_difference_in_changes_between_members_as_percent_of_their_mean_size": 6.5}, "CCSD(T) against ωB97M-V": {"on_each_member's_sign": {"agree": 2, "disagree": 0}, "on_each_pair's_order": {"agree": 1, "disagree": 0}, "mean_difference": 0.175, "mean_absolute_difference_as_percent_of_the_mean_size": 1.4, "mean_absolute_difference_in_changes_between_members_as_percent_of_their_mean_size": 7.3}}}, {"quantity": "the threshold at 0 K of dissociative attachment, with the electron on what remains, in eV", "methods_and_checks": ["A threshold is the least energy that an electron has to bring for the parts at rest, with no barrier or resonance calculated, and a negative one means that the step gives out energy. Single points in PySCF, in a triple-zeta basis with diffuse functions (quadruple zeta for CCSD(T)), on ωB97X-D3(BJ) structures, with a shared spin–orbit shift and, unless the value is vertical, zero-point energy. A member may never have been made. Each ion has the lowest form that any start reached. Other isomers weren't searched for, and may lie lower. Thresholds of attachment aren't checked against measurements."], "members": [{"member": "e⁻ + ZrCpF → ZrCp⁻ + F", "note": "In ωB97M-V, ZrCp⁻ is a mixture of spins (⟨S²⟩ is 2.20, against 2.00 for a pure triplet), and no energy is corrected for that.", "ωB97M-V": 6.29, "PBE0-D3(BJ)": 6.09, "r²SCAN-D4": 6.22, "B2GP-PLYP-D3(BJ)": 6.37, "CCSD(T)": 6.12}, {"member": "e⁻ + ZrCpF2 → ZrCpF⁻ + F", "note": "The methods disagree on the spin of ZrCpF⁻: the doublet is lower in ωB97M-V, by up to 0.08 eV. The relaxed ZrCpF⁻ is taken as the quartet in every method.", "ωB97M-V": 6.27, "PBE0-D3(BJ)": 5.89, "r²SCAN-D4": 5.99, "B2GP-PLYP-D3(BJ)": 6.2, "CCSD(T)": 6.16}, {"member": "e⁻ + ZrCpF3 → ZrCpF2⁻ + F", "ωB97M-V": 6.0, "PBE0-D3(BJ)": 5.92, "r²SCAN-D4": 6.08, "B2GP-PLYP-D3(BJ)": 5.96}], "agreement": {"margin": 0.05, "all methods": {"on_each_member's_sign": {"agree": 3, "disagree": 0}, "on_each_pair's_order": {"agree": 1, "disagree": 1, "too_close_to_tell": 1}}, "PBE0-D3(BJ) against ωB97M-V": {"on_each_member's_sign": {"agree": 3, "disagree": 0}, "on_each_pair's_order": {"agree": 1, "disagree": 0, "too_close_to_tell": 2}, "mean_difference": -0.22, "mean_absolute_difference_as_percent_of_the_mean_size": 3.6, "mean_absolute_difference_in_changes_between_members_as_percent_of_their_mean_size": 103.4}, "r²SCAN-D4 against ωB97M-V": {"on_each_member's_sign": {"agree": 3, "disagree": 0}, "on_each_pair's_order": {"agree": 1, "disagree": 1, "too_close_to_tell": 1}, "mean_difference": -0.09, "mean_absolute_difference_as_percent_of_the_mean_size": 2.3, "mean_absolute_difference_in_changes_between_members_as_percent_of_their_mean_size": 124.1}, "B2GP-PLYP-D3(BJ) against ωB97M-V": {"on_each_member's_sign": {"agree": 3, "disagree": 0}, "on_each_pair's_order": {"agree": 2, "disagree": 0, "too_close_to_tell": 1}, "mean_difference": -0.01, "mean_absolute_difference_as_percent_of_the_mean_size": 1.0, "mean_absolute_difference_in_changes_between_members_as_percent_of_their_mean_size": 51.7}, "CCSD(T) against ωB97M-V": {"on_each_member's_sign": {"agree": 2, "disagree": 0}, "on_each_pair's_order": {"agree": 0, "disagree": 0, "too_close_to_tell": 1}, "mean_difference": -0.14, "mean_absolute_difference_as_percent_of_the_mean_size": 2.2, "mean_absolute_difference_in_changes_between_members_as_percent_of_their_mean_size": null}}}]}